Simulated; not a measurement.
{"formula": "KAgHfSeS2", "space_group": "P2_1/m", "property": "band gap", "method": {"name": "HSE06, without phonons or spin–orbit coupling, but for the values that name the coupling", "program": "dft", "known_error": "In our tests on nine compounds of Cu with an early transition metal, HSE06 was usually too wide, by 0.3 eV on average, and in two such oxides of Ag it was within 0.25."}, "notes": ["The change that spin–orbit coupling makes to the gap is from HSE06 made self-consistent with it.", "Coordinates of k are in the reciprocal axes of the conventional cell."], "structure": {"cell": {"a": 8.288, "b": 3.843, "c": 9.591, "beta": 108.88}, "sites": [["K", "2e", 0.2283, 0.25, 0.256], ["Ag", "2e", 0.0708, 0.25, 0.6062], ["Hf", "2e", 0.6799, 0.25, 0.1536], ["Se", "2e", 0.7246, 0.25, 0.4388], ["S", "2e", 0.1254, 0.25, 0.8768], ["S", "2e", 0.5407, 0.25, 0.8685]], "relaxed_in": "r²SCAN", "starting_structure": "a calculated one from the Open Quantum Materials Database"}, "values": {"band_gap_eV": 1.21, "gap_type": "indirect", "valence_top_at": "Γ", "conduction_bottom_at": "zone-boundary point k = (0, 0, 0.5)", "least_direct_gap_eV": 1.25, "least_direct_gap_at": "Γ", "band_gap_with_spin_orbit_eV": 1.2, "least_direct_gap_with_spin_orbit_eV": 1.24}, "ground_state": {"method": "r²SCAN", "program": "dft", "energy_above_hull_meV_per_atom": 9, "band_gap_eV": 0.72, "band_gap_with_spin_orbit_eV": 0.71, "magnetic_order": "none"}, "run_times": {"this_property": ["HSE06 single point with band energies, 2 runs (12 atoms): 8 s (18 k-points, bands at 1 k-point) and 39 s (70 k-points, bands at 3 k-points) on 16 vCPUs (AMD EPYC).", "HSE06 single point (12 atoms, 70 k-points): 55 s on 16 vCPUs (Intel Xeon).", "HSE06+SOC single point with band energies (12 atoms, 18 k-points, bands at 1 k-point): 57 s on 32 vCPUs (AMD EPYC).", "Together these used 58 vCPU-minutes."]}}